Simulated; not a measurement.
{"formula": "BaSr2Ga2Si2", "space_group": "Immm", "property": "plasma frequency and Fermi velocity", "method": {"name": "r²SCAN", "program": "The DFT code and BoltzTraP2 26.3.1", "known_error": "In our tests on 28 metals, its plasma frequencies missed the measured ones by 13% in the median and were mostly too high, most of all in the magnets Fe and FeSn, at 1.7 and 2.6 times the measured."}, "notes": ["BoltzTraP2 interpolated the bands from 477 irreducible k-points. The sums over the Fermi surface are at 300 K, without spin–orbit coupling. The plasma frequency is Drude's, unscreened. All electrons are taken to have one mean free path λ, which isn't calculated. Correlations that make electrons heavier are left out."], "structure": {"cell": {"a": 4.208, "b": 4.945, "c": 19.006}, "sites": [["Ba", "2a", 0, 0, 0], ["Sr", "4j", 0.5, 0, 0.1841], ["Ga", "4i", 0, 0, 0.4336], ["Si", "4j", 0.5, 0, 0.361]], "relaxed_in": "r²SCAN", "starting_structure": "a calculated one, made by putting other elements into a structure from the Materials Project or the Crystallography Open Database and relaxing it with the learned potential PET-OMat"}, "values": {"plasma_frequency_eV": 2.35, "rms_fermi_velocity_1e5_m_per_s": 4.7, "resistivity_times_mean_free_path_1e-16_ohm_m2": 42.7, "lowest_plasma_frequency_eV": 0.89, "highest_plasma_frequency_eV": 3.19, "resistivity_times_mean_free_path_along_best_axis_1e-16_ohm_m2": 23.5, "resistivity_times_mean_free_path_along_worst_axis_1e-16_ohm_m2": 302}, "ground_state": {"method": "r²SCAN", "program": "dft", "energy_above_hull_meV_per_atom": 5, "magnetic_order": "none"}, "notes_on_the_results": {"notes": ["The plasma frequency is 3.19 eV along a, 2.37 along b and 0.89 along c, with a root mean square of 2.35. On their own k-mesh, these sums have 0.27 states per eV and atom at the Fermi level.", "The resistivity times λ is 23.5 × 10⁻¹⁶ Ω m² along a, 41.0 along b and 302 along c, with a harmonic mean of 42.7."]}, "run_times": {"this_property": ["r²SCAN single point with band energies (7 atoms, 240 k-points, bands at 73 k-points): 21 s on 4 vCPUs (AMD EPYC).", "r²SCAN single point with band energies, 4 runs (7 atoms, 240 k-points): from 12 s (bands at 186 k-points) to 23 s (bands at 477 k-points) on 16 vCPUs (AMD EPYC), summing to 66 s.", "BoltzTraP2, band interpolation and Boltzmann transport, 3 runs (7 atoms, 3 bands): from 3 s (73 irreducible k-points) to 3 s (477 irreducible k-points) on 4 vCPUs (AMD EPYC), summing to 9 s.", "Together these used 20 vCPU-minutes."]}}